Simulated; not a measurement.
{"formula": "Sc8Ti", "space_group": "I4/mmm", "property": "relaxed structure and formation energy", "method": {"name": "r²SCAN", "program": "dft", "known_error": "On alloys and other crystals with few anions or none in our tests, it missed measured formation enthalpies by 0.05 eV per atom and volumes by 1.5% on average. Its competing phases and elements may have used any of our builds. Put on one zero, their energies agreed within 0.13 meV per atom in nine of ten, but about one magnetic run in fifty ended in another state."}, "notes": ["A learned potential took the relaxation's first steps, and DFT finished it. No distortion of lower symmetry was looked for, except any that an order of spins or orbitals brings, so the crystal may be unstable against one.", "The hull is built from a list of measured and predicted phases of these elements, in the same method. Most of those were relaxed by a learned potential and then loosely by DFT, which in a few left the potential's cell as it was.", "In our tests the cohesive energies of 22 transition metals missed by 0.4 eV per atom on average, and a compound carries its elements' errors in proportion.", "The states at the Fermi level are averaged over about 0.1 eV.", "A label such as Sc1 counts that element's sites, in the structure's order.", "The formation energy is relative to hcp Sc (ferromagnetic in r²SCAN, unlike the real metal; the moments lower that metal by about 40 meV per Sc atom) and ω-Ti (lower in r²SCAN than its usual form).", "Our list of phases has no other structure of this formula, so none was compared.", "r²SCAN can give a metal moments that are too large, or that the real one lacks, and can choose the wrong order."], "structure": {"cell": {"a": 9.683, "c": 4.664}, "sites": [["Sc", "8h", 0.337, 0.337, 0], ["Sc", "8i", 0.3318, 0, 0], ["Ti", "2a", 0, 0, 0]], "relaxed_in": "r²SCAN", "before_relaxation": {"source": "a calculated one from the Alexandria database", "space_group": "I4/mmm", "cell": {"a": 9.673, "c": 4.527}, "sites": [["Sc", "8h", 0.3401, 0.3401, 0], ["Sc", "8i", 0.3263, 0, 0], ["Ti", "2a", 0, 0, 0]]}}, "values": {"formation_energy_eV_per_atom": 0.104, "energy_above_hull_meV_per_atom": 104, "cohesive_energy_eV_per_atom": 4.0, "band_gap_eV": 0.0, "states_at_fermi_level_per_eV_per_atom": 1.05, "unenhanced_sommerfeld_coefficient_mJ_per_K2_per_mol_of_atoms": 2.47, "density_g_per_cm3": 3.1, "volume_Å3_per_atom": 24.29, "magnetic_order": "ferrimagnetic", "kind_of_order_is_decided_in_this_method": true, "net_moment_μB_per_formula_unit": 1.43, "dimensions_of_bonding": 3, "is_polar": false, "nearest_neighbours_Å": {"Sc–Sc": 3.16, "Sc–Ti": 3.21}, "neighbours": {"Sc1": "10 Sc (2 at 3.16, 6 at 3.26 and 2 at 3.33 Å) and 2 Ti at 3.23 Å [cuboctahedron]", "Sc2": "1 Ti at 3.21 Å and 11 Sc (7 at 3.26 and 4 at 3.28 Å) [cuboctahedron]", "Ti": "12 Sc (4 at 3.21 and 8 at 3.23 Å) [cuboctahedron]"}, "lowest_mixture_of_other_formulas": [{"formula": "Sc", "share_of_atoms": 0.889}, {"formula": "Ti", "share_of_atoms": 0.111}], "energy_above_that_mixture_meV_per_atom": 104}, "run_times": {"relaxation_and_ground_state": ["The learned potential PET-MAD, first guess at the structure, which DFT may not use (9 atoms): 10 s on 4 vCPUs (AMD EPYC).", "r²SCAN single point (9 atoms, 45 k-points, spin-polarised): 1.9 min on 4 vCPUs (AMD EPYC).", "r²SCAN relaxation, 3 runs (spin-polarised): from 23 s (9 atoms, 180 k-points, 6 steps) to 88 s (18 atoms, 100 k-points, 7 steps) on 16 vCPUs (AMD EPYC), summing to 3.2 min.", "r²SCAN single point, 4 runs (9 atoms): from 10 s (192 k-points, light settings) to 42 s (375 k-points, spin-polarised) on 4 vCPUs (AMD EPYC), summing to 1.7 min.", "r²SCAN single point, 7 runs (spin-polarised): from 12 s (18 atoms, 96 k-points, light settings) to 2.0 min (36 atoms, 160 k-points) on 16 vCPUs (AMD EPYC), summing to 5.3 min.", "r²SCAN single point with band energies (9 atoms, 640 k-points, bands at 129 k-points, spin-polarised): 26 s on 16 vCPUs (AMD EPYC).", "Together these used 2.7 vCPU-hours."]}}